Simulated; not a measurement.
{"formula": "AgSnO(AsO4)", "space_group": "C2/c", "property": "point defect", "of": {"defect": "Sb on Sn's site"}, "method": {"name": "r²SCAN supercell at one k-point, searched from several starting structures in PBEsol, relaxed in VASP, given its energies by single points in our DFT code, corrected for its size, and set against HSE06's band edges", "program": "VASP 6.6.1 for the supercells' structures, with our DFT code for their energies, our DFT code for the band edges and the permittivity, and pydefect 0.10.1 for the correction", "known_error": "Twenty donors' levels were 0.15 eV from measured ones on average, but the seven deeper than 0.1 eV were 0.4 off and the worst 1.4; formation energies were 0.5 eV off for Schottky and Frenkel pairs, nearly all in halides, and a like calculation of neutral oxygen vacancies was 0.8 eV off. All those tests but the oxygen vacancies' had VASP's energies for the supercells, and not our DFT code's. The cells weren't relaxed again in our DFT code, which would usually change the energies only slightly."}, "notes": ["Charges from +1 to −1 were calculated, in a supercell of 80 atoms whose images lie 10.4 Å apart. There, at one mean-value k-point, away from Γ, VASP relaxed eleven defect structures with PBEsol, and then, with r²SCAN, the best at each charge that the defect held. A relaxation stops, often at its first step in the second functional, once it is predicted to gain under 4 meV more in the first or 8 meV in the second, and that gain is counted. One that runs out of steps may have up to 50 meV left. The size correction (after Kumagai and Oba) uses a static permittivity of 9.2 to 11.6 by axis.", "Only the nearest neighbours are listed, so longer bonds may be left out.", "The remaining notes are on the crystal's structure and ground state.", "r²SCAN puts Cu's and Ag's filled d levels too high, so such a compound's gap is typically 0.8 to 1.5 eV too narrow, and can close."], "caution": "Some of these results are doubtful; see the notes after them.", "values": {"host_band_gap_eV": 2.3, "stable_charges": [1, 0], "further_charges_may_be_stable": true, "transition_levels": [{"charges": "+1/0", "above_valence_band_eV": null, "below_conduction_band_eV": null}], "formation_energy_with_fermi_level_at_valence_band_top_eV": {"+1": -1.31, "0": null}, "formation_energy_with_fermi_level_in_mid_gap_eV": -0.17, "growth_for_these_energies": {"chemical_potentials_from_elements_at_0_K_eV": {"Sb": -2.61, "Sn": -3.51}, "in_equilibrium_with": ["elemental Ag", "solid SnO₂ from the Materials Project", "solid SnAs₂O₇ (structure by analogy)", "solid Ag₃AsO₄ (structure by analogy)", "solid SbO(AsO₄) from the Materials Project"]}}, "structure": {"cell": {"a": 6.998, "b": 9.05, "c": 7.32, "beta": 114.95}, "sites": [["Ag", "4e", 0, 0.3321, 0.25], ["Sn", "4a", 0, 0, 0], ["As", "4e", 0, 0.6819, 0.25], ["O", "4e", 0, 0.0788, 0.25], ["O", "8f", 0.1032, 0.2114, 0.6235], ["O", "8f", 0.1838, 0.4315, 0.9159]], "relaxed_in": "r²SCAN", "starting_structure": "a calculated one from the Alexandria database"}, "ground_state": {"method": "r²SCAN", "program": "our DFT code", "energy_above_hull_meV_per_atom": 2, "magnetic_order": "none"}, "notes_on_the_results": {"notes": ["Aligned by the mean electrostatic potential, HSE06's valence-band top lies 0.92 eV below r²SCAN's, and its conduction-band bottom 0.35 eV above r²SCAN's, whose gap is 1.02 eV with the supercell's settings. These values leave out spin–orbit coupling, which narrows the ground state's gap by 0.05 eV. Unless it is said below, a deep level stays put while those edges move, so its depth changes by that edge's shift.", "The formation energies and levels are from single points in our DFT code with r²SCAN, at the same k-point, on the structures that VASP relaxed: the perfect cell's and the defect's at charges of +1 and −1. The elements' energies are our DFT code's too, as the chemical potentials are. The structures, the spins, the orbitals that decide which states count and the band masses are VASP's. So are r²SCAN's own gap and band edges above.", "The level (+1/0) isn't settled: at a charge of 0, not every starting structure settled in the search for a distortion that traps its electron. It isn't known whether the defect can turn negative.", "At a charge of +1, it has 6 O at 1.91 to 2.05 Å, where Sn had 6 O at 1.96 to 2.12 Å.", "By these energies the crystal can't form from O₂ at 1000 K and 1 bar (−1.10 eV for O), so, of the growths that its competing phases allow, the one that needs the least of that gas is taken, whether or not it is the best. These energies put the crystal 2 meV per atom above its competing phases of other formulas, which is within the functional's error, so it is taken as level with them, which narrows the chemical potentials' range or fixes them.", "At a charge of −1 the extra electrons spread widely from each of the search's usual starting structures that settled in PBEsol, whose conduction band lies too low. So four distorted starting structures were relaxed again at a k-point where that band lies 1.02 eV higher. The lowest structure that kept those electrons localised was relaxed in r²SCAN at the usual k-point, and kept them there too.", "These further numbers aren't settled. With a calculated band mass of 0.32 free-electron masses, a hydrogen-like model would bind the electron at a charge of 0 by roughly 0.043 eV.", "These numbers aren't settled, and are only for information. With the Fermi level at the valence-band top, the formation energy came out at 0.94 eV or less at a charge of 0. A bound isn't a run's energy, but that of the next charge with a weakly bound carrier added.", "With the Fermi level at the valence-band top, the formation energy is 3.47 eV at a charge of −1. By these runs that charge is never stable, and in a larger cell the defect may not keep it.", "With the Fermi level less than 1.31 eV above the valence-band top its energy is below zero, so it would form until it had pushed the Fermi level back."]}, "run_times": {"this_property": ["Our DFT code, r²SCAN single point (16 atoms, 45 k-points): 6 s on 4 vCPUs (AMD EPYC).", "Our DFT code, HSE06 single point with band energies (16 atoms, 84 k-points, bands at 2 k-points): 1.9 min on 16 vCPUs (AMD EPYC).", "Our DFT code, r²SCAN single point with band energies (16 atoms, 100 k-points, bands at 4 k-points): 13 s on 4 vCPUs (AMD EPYC).", "Our DFT code, r²SCAN DFPT Γ-point phonons, permittivity and Born charges with their ground state (16 atoms, 120 k-points, further k-points of its own for the field's response): 1.8 min on 16 vCPUs (AMD EPYC).", "pydefect, finite-size charge corrections, 11 runs: 2 s each on 4 vCPUs (AMD EPYC), summing to 22 s.", "Our DFT code, r²SCAN single point, 3 runs (80 atoms, 1 k-point): from 94 s to 98 s (both of those: charged cell) on 4 vCPUs (Intel Xeon), summing to 4.8 min.", "Its runs, timed or not, include those on the perfect crystal, and any on an element, but not those behind its hull of competing phases."]}}